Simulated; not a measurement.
{"formula": "Ca3NiGa2", "space_group": "Pnma", "property": "plasma frequency and Fermi velocity", "method": {"name": "r²SCAN", "program": "The DFT code and BoltzTraP2 26.3.1", "known_error": "In our tests on 28 metals, its plasma frequencies missed the measured ones by 13% in the median and were mostly too high, most of all in the magnets Fe and FeSn, at 1.7 and 2.6 times the measured."}, "notes": ["BoltzTraP2 interpolated the bands from 450 irreducible k-points. The sums over the Fermi surface are at 300 K, without spin–orbit coupling. The plasma frequency is Drude's, unscreened. All electrons are taken to have one mean free path λ, which isn't calculated. Correlations that make electrons heavier are left out."], "structure": {"cell": {"a": 11.828, "b": 4.225, "c": 12.077}, "sites": [["Ca", "4c", 0.0609, 0.25, 0.1207], ["Ca", "4c", 0.2073, 0.25, 0.7973], ["Ca", "4c", 0.3893, 0.25, 0.0554], ["Ni", "4c", 0.123, 0.25, 0.3638], ["Ga", "4c", 0.2882, 0.25, 0.4851], ["Ga", "4c", 0.4596, 0.25, 0.8112]], "relaxed_in": "r²SCAN", "starting_structure": "a calculated one from the Alexandria database"}, "values": {"plasma_frequency_eV": 2.79, "rms_fermi_velocity_1e5_m_per_s": 3.2, "resistivity_times_mean_free_path_1e-16_ohm_m2": 22.3, "lowest_plasma_frequency_eV": 1.64, "highest_plasma_frequency_eV": 4.17, "resistivity_times_mean_free_path_along_best_axis_1e-16_ohm_m2": 10.8, "resistivity_times_mean_free_path_along_worst_axis_1e-16_ohm_m2": 50.7}, "ground_state": {"method": "r²SCAN", "program": "dft", "energy_above_hull_meV_per_atom": 49, "magnetic_order": "none"}, "notes_on_the_results": {"notes": ["The plasma frequency is 4.17 eV along b, 1.78 along a and 1.64 along c, with a root mean square of 2.79. On their own k-mesh, these sums have 0.73 states per eV and atom at the Fermi level.", "The resistivity times λ is 10.8 × 10⁻¹⁶ Ω m² along b, 45.7 along a and 50.7 along c, with a harmonic mean of 22.3."]}, "run_times": {"this_property": ["r²SCAN single point with band energies, 7 runs (24 atoms, 84 k-points): from 25 s (bands at 180 k-points) to 1.9 min (bands at 320 k-points) on 16 vCPUs, summing to 8.6 min.", "BoltzTraP2, band interpolation and Boltzmann transport, 4 runs (24 atoms, 16 bands): from 3 s (32 irreducible k-points) to 6 s (450 irreducible k-points) on 4 vCPUs (AMD EPYC), summing to 15 s.", "Together these used 2.3 vCPU-hours."]}}